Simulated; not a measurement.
{"formula": "(ClO2)RuF6", "space_group": "P2/c", "property": "altermagnetism and spin splitting", "method": {"name": "r²SCAN+rVV10", "program": "dft", "known_error": "Its classing of a given order agreed with a second analysis for all 137 antiferromagnets in our tests, so it is as sure as the calculated order and structure."}, "notes": ["These values belong to the calculated collinear order, which may well not be the real one, and another order would have others.", "In the calculated order, spins are opposed in all of the Ru–Ru pairs at 4.75 Å and in none at 5.09 Å. The real crystal's pattern can be another.", "The remaining notes are on the crystal's structure and ground state.", "Without a U, the gap in r²SCAN+rVV10 of a compound with moments on an open d shell can be several times too narrow.", "r²SCAN+rVV10 can choose the wrong magnetic order, or give one to a crystal that really has none."], "caution": "The crystal's structure or ground state is in some doubt; see the notes after the results.", "values": {"is_altermagnet": false, "largest_spin_moment_within_a_sphere_μB": 1.57}, "structure": {"cell": {"a": 6.956, "b": 5.627, "c": 9.503, "beta": 133}, "sites": [["Ru", "2e", 0, -0.0072, 0.25], ["Cl", "2f", 0.5, 0.6398, 0.25], ["O", "4g", 0.3627, 0.491, 0.5777], ["F", "4g", 0.1386, 0.2551, 0.7051], ["F", "4g", 0.1461, 0.2204, 0.2078], ["F", "4g", 0.3029, 0.0106, 1.0108]], "relaxed_in": "r²SCAN+rVV10", "starting_structure": "a calculated one from the Materials Project"}, "ground_state": {"method": "r²SCAN+rVV10", "program": "dft", "energy_above_hull_meV_per_atom": 0, "magnetic_order": "antiferromagnetic"}, "notes_on_the_results": {"notes": ["It isn't an altermagnet, since a translation takes one spin's atoms to the other's, which makes the two spins' bands the same at every k-point. None of the orders that were searched is one.", "The remaining notes are on the crystal's structure and ground state.", "The ground state leaves out spin–orbit coupling, which is strong on Ru, and can change or remove the moments, and with them the order and any gap."]}}